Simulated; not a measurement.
{"formula": "La2YPt", "space_group": "Pnma", "property": "magnetic ground state among collinear orders", "method": {"name": "r²SCAN", "program": "dft", "known_error": "On metals with no moment on V to Ni or in an f shell in our tests, it told rightly whether a magnet has a net moment or is an antiferromagnet in 4 of 7, gave moments to 7 of 18 that have no magnetic order, and made weak magnets' moments several times too large. Its competing phases and elements may have used any of our builds. Put on one zero, their energies agreed within 0.13 meV per atom in nine of ten, but about one magnetic run in fifty ended in another state."}, "notes": ["The moments are spins alone, and a site's is that within a sphere whose radius is about 0.4 of its atom's shortest bond.", "The values with spin–orbit coupling rest on a further run, with no atom moved and the spins started along c. All the others leave it out.", "The polarisation is averaged over about 0.1 eV."], "caution": "Some of these results are doubtful; see the notes after them.", "structure": {"cell": {"a": 7.273, "b": 10.422, "c": 6.629}, "sites": [["La", "8d", 0.175, 0.0666, 0.1787], ["Y", "4c", 0.0386, 0.25, 0.66], ["Pt", "4c", 0.378, 0.25, 0.4462]], "relaxed_in": "r²SCAN", "starting_structure": "a calculated one from the Alexandria database"}, "values": {"magnetic_order": "ferromagnetic", "kind_of_order_is_decided_in_this_method": false, "net_moment_μB_per_formula_unit": 0.4, "magnetisation_T": 0.037, "site_moments_μB": {"La": 0.05, "Y": 0.04}, "spin_polarisation_at_fermi_level_percent": 9, "with_spin_orbit": {"net_spin_moment_μB_per_formula_unit": 0.45}, "without_it_on_the_same_k_points": {"net_spin_moment_μB_per_formula_unit": 0.44}, "list_of_orders": [{"order": "parallel spins", "energy_meV_per_magnetic_atom": 0}, {"order": "no moments", "energy_meV_per_magnetic_atom": 2.1}]}, "ground_state": {"method": "r²SCAN", "program": "dft", "energy_above_hull_meV_per_atom": 35}, "notes_on_the_results": {"notes": ["By their coarse meshes of k-points, the list's energies can be several meV off.", "The magnetic order is undecided, since the lowest states are too close to rank with confidence. One of them has no moments, and the values are for another. DFT often gives a metal weak moments that the real one lacks, so this one's may not be real.", "No state is clearly lower than this one, of those found from ten collinear starts. The list's distances and energies, per La or Y atom, are from rougher runs with fewer k-points, on the structure relaxed from parallel spins. With the two compared states relaxed and with the full k-points, the best other state lies 0.7 meV per La or Y atom higher. One rougher run, whose opposed spins are slight within the atomic spheres, ended level with parallel spins, and isn't counted among the other states."]}}